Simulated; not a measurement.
{"series": "Al(CH3CH(CH2)CH3)3Cl* + Ti(N(CH3)2)2Cl* → Ti(CH3CH(CH2)CH3)(N(CH3)2)2Cl* + Al(CH3CH(CH2)CH3)2Cl* (CH3CH(CH2)CH3 is isobutyl, C4H9), on the clean faces of conductors", "what_changes": "the face", "about": "These values are gathered from the members' own records, and the series may have further members that aren't given here. A pair of members is compared in the methods that have both. The methods disagree on it if two put it in opposite orders, each by more than any stated margin, and it's otherwise too close to tell if one is within that margin. Signs are counted likewise. A percentage is null where the mean size is within the margin. Agreement between methods doesn't show that they're right.", "quantities": [{"quantity": "the reaction's energy, in eV", "methods_and_checks": ["Plane-wave PAW DFT. rev-vdW-DF2 made the structures and vibrations, from starts that learned potentials proposed, and r²SCAN+rVV10, optB88-vdW and RPBE are single points on those structures. optB88-vdW is close kin to rev-vdW-DF2, so their agreement shows little, and RPBE has no dispersion, so it binds large fragments too weakly. A star marks what is adsorbed. Each fragment is alone in its cell on a clean face, where a film that grows is crowded and rough. Energies are electronic, with no zero-point energy unless they say so. Against 9 binding energies of H, O and small molecules on Ru, Rh and Ir, derived from measurements, the mean absolute error was 0.33 eV (29% of the mean size) in rev-vdW-DF2, 0.49 (43%) in r²SCAN+rVV10, 0.33 (29%) in optB88-vdW and 0.29 (25%) in RPBE. In rev-vdW-DF2, all of them were too strong. RPBE's error is mostly that of NH₃ and two alkanes, which it binds too weakly or not at all. In rev-vdW-DF2, 7 differences between them of over 0.2 eV (0.61 on average) were 25% off, and 100% had the right sign. So rev-vdW-DF2 missed our pass mark (0.2 eV and 25%, with differences under 50% off and 85% right in sign). Trends between faces are barely tested. No measured case had a halogen, a precursor or a large ligand, or was on Mo or a compound. In all 26 whole reactions that were checked against tabulated enthalpies (of metal halides, carbonyls and RuO₄), all four methods put the way from the gaseous precursor to the film too far uphill, by a mean 1.6 to 1.9 eV a molecule (47% to 57% of the mean size). Their spread doesn't show this error, and how it's shared among the steps is unknown."], "members": [{"member": "Al₃Ti(110)", "rev-vdW-DF2": 0.03, "r²SCAN+rVV10": -0.1, "optB88-vdW": 0.24, "RPBE": 0.72}, {"member": "γ-TiAl(110)", "rev-vdW-DF2": -0.04, "r²SCAN+rVV10": -0.16, "optB88-vdW": 0.16, "RPBE": 0.53}]}, {"quantity": "the barrier, as the rise from the reactants to the highest of them, the top and the products, in eV"}]}